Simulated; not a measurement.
{"formula": "C16H15ClN4O2", "space_group": "P-1", "property": "spin–orbit splittings at the band edges", "method": {"name": "r²SCAN with spin–orbit coupling", "program": "dft", "known_error": "In our tests on 11 semiconductors with no atom heavier than tellurium, r²SCAN's split-off energies were typically 5% under the measured ones (in Carrier and Wei, arXiv:cond-mat/0403409), while its gaps are usually too narrow, and its spin splittings have had only one test against measurement (Sakano et al., arXiv:1205.3005)."}, "notes": ["The bands, and so the gap, were made self-consistent with spin–orbit coupling, with no atom moved.", "The crystal has an inversion, which with time reversal keeps every level twofold, so no band's spins are split.", "Coordinates of k are in the reciprocal axes of the conventional cell.", "The remaining notes are on the crystal's structure and ground state.", "In a crystal of molecules, the gap in r²SCAN+rVV10 was typically 35 to 45% narrower than by G₀W₀ in our tests."], "structure": {"cell": {"a": 7.937, "b": 8.171, "c": 12.249, "alpha": 79.89, "beta": 79.23, "gamma": 67.27}, "sites": [["C", "2i", 0.0168, 0.2268, 0.2444], ["C", "2i", 0.0142, 0.3936, 0.2088], ["C", "2i", 0.0161, 0.7674, 0.1119], ["C", "2i", 0.0712, 1.0083, 0.6378], ["C", "2i", 0.0944, 0.8269, 0.6591], ["C", "2i", 0.1279, 0.4312, 0.1099], ["C", "2i", 0.1813, 0.0649, 0.5504], ["C", "2i", 0.2257, 0.7079, 0.5877], ["C", "2i", 0.2604, 0.5778, 0.978], ["C", "2i", 0.3125, 0.9474, 0.4801], ["C", "2i", 0.3319, 0.7681, 0.4994], ["C", "2i", 0.3264, 0.3983, 0.9642], ["C", "2i", 0.3221, 0.7032, 0.9039], ["C", "2i", 0.4709, 0.2566, 0.2616], ["C", "2i", 0.4679, 0.5589, 0.1971], ["C", "2i", 0.4743, 0.8598, 0.1341], ["H", "2i", 0.0336, 0.8957, 0.311], ["H", "2i", -0.0551, 0.7455, 0.1946], ["H", "2i", 0.0735, 0.4956, 0.7447], ["H", "2i", 0.1012, 0.8426, 0.1161], ["H", "2i", 0.1081, 0.1214, 0.1944], ["H", "2i", 0.0835, 0.1567, 0.9457], ["H", "2i", 0.2449, 0.5675, 0.6011], ["H", "2i", 0.3972, 0.9947, 0.4123], ["H", "2i", 0.3691, 0.3335, 0.3238], ["H", "2i", 0.3793, 0.9357, 0.0735], ["H", "2i", 0.4302, 0.6755, 0.4438], ["H", "2i", 0.4107, 0.0942, 0.8808], ["H", "2i", 0.4094, 0.1941, 0.2172], ["H", "2i", 0.4154, 0.8468, 0.6995], ["H", "2i", 0.4038, 0.8782, 0.2187], ["O", "2i", 0.271, 0.8645, 0.9088], ["O", "2i", 0.3434, 0.6178, 0.272], ["N", "2i", 0.1325, 0.5969, 0.072], ["N", "2i", 0.2469, 0.3069, 0.0444], ["N", "2i", 0.4569, 0.3307, 0.8771], ["N", "2i", 0.4581, 0.6224, 0.8179], ["Cl", "2i", 0.1538, 0.2896, 0.5296]], "relaxed_in": "r²SCAN+rVV10", "starting_structure": "a measured one from the Crystallography Open Database"}, "values": {"r²SCAN_gap_without_the_coupling_eV": 2.14, "r²SCAN_gap_with_the_coupling_eV": 2.14, "valence_top_at": "zone-boundary point k = (0, 0.5, 0.5)", "conduction_bottom_at": "zone-boundary point k = (0, 0.5, 0.5)", "valence_spin_splitting_meV": 0, "valence_spin_splitting_coefficient_α_eV_Å": 0, "conduction_spin_splitting_meV": 0, "conduction_spin_splitting_coefficient_α_eV_Å": 0}, "ground_state": {"method": "r²SCAN+rVV10", "program": "dft", "energy_above_hull_meV_per_atom": 222, "magnetic_order": "none"}, "notes_on_the_results": {"notes": ["Without the coupling, neither edge is a threefold level that lies clear of the other bands, so no split-off energy is given.", "The remaining notes are on the crystal's structure and ground state.", "Its volume ends 7% smaller than in the measured structure from which it began. The calculation leaves out thermal and zero-point expansion."]}, "run_times": {"this_property": ["r²SCAN single point, 2 runs (76 atoms): 12 s (18 k-points) and 59 s (60 k-points) on 16 vCPUs.", "r²SCAN single point with band energies, 2 runs (76 atoms, 18 k-points): 22 s (bands at 24 k-points) and 50 s (bands at 95 k-points) on 16 vCPUs (Intel Xeon).", "r²SCAN+SOC single point with band energies (76 atoms, 18 k-points, with a search for the band edges over many further k-points): 49 s on 16 vCPUs (AMD EPYC).", "Together these used 51 vCPU-minutes."]}}